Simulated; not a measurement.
{"formula": "Ba2SbTe5", "space_group": "I4mm", "property": "Bader charges", "method": {"name": "r²SCAN+rVV10, with Bader's analysis of the density", "program": "our DFT code", "known_error": "In our tests on over 100 crystals, our DFT code's and VASP's mean charges of an element differed by 0.01 e in the median, and by about 0.3 e at most, in perchlorates, where our DFT code's match a calculation with all the electrons."}, "notes": ["Sites are numbered by element in the order of the structure's list, and are given only where an element's atoms differ by 0.05 e or more.", "A Bader charge is not an oxidation state: in a salt it's usually smaller, and in an alloy it also counts how the atoms share the space.", "Our own script averages the atoms' charges, and gives any maximum of the density on a bond between two like atoms of a non-metal or metalloid to those atoms.", "Electrons between the atoms, as in an electride, count as an atom's unless the density has a maximum there.", "The values leave out spin–orbit coupling."], "values": {"mean_charges_e": {"Ba": 1.44, "Sb": 0.33, "Te": -0.64}, "charges_of_unlike_sites_e": {"Te1": -0.1, "Te2": -0.78}, "mean_basin_volumes_Å3": {"Ba": 29.5, "Sb": 29.8, "Te": 42.1}}, "structure": {"cell": {"a": 8.318, "c": 8.699}, "sites": [["Ba", "4b", 0, 0.5, 0], ["Sb", "2a", 0, 0, 0.1782], ["Te", "2a", 0, 0, 0.8322], ["Te", "8c", 0.2456, 0.2456, 0.2516]], "relaxed_in": "r²SCAN+rVV10", "starting_structure": "a calculated one from the Alexandria database"}, "ground_state": {"method": "r²SCAN+rVV10", "program": "our DFT code", "energy_above_hull_meV_per_atom": 110, "magnetic_order": "none"}, "run_times": {"this_property": ["Our DFT code, r²SCAN+rVV10 single point with Bader charges (8 atoms, 7×7×7 k-mesh): 33 s on 4 vCPUs (AMD EPYC)."]}}